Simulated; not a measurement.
{"formula": "Bi2GaTaO7", "space_group": "Imma", "property": "orbital make-up of the electronic states", "method": {"name": "r²SCAN, with Löwdin's projections of the states", "program": "our DFT code", "known_error": "In our tests on 61 crystals, our DFT code and VASP agreed within 0.05 eV on a centre and 1 point on a share nine times in ten, but another choice of orbitals often changes a share by 10 to 60% of itself, and typically moves a centre by 0.1 eV, or by 0.3 for an early metal's d and 0.7 for a metal's p."}, "notes": ["Our DFT code projects the states on free atoms' orbitals, made orthogonal by Löwdin's method, and our own script averages over energy, so counts and shares are approximate.", "A shell's centre is the mean energy of the middle 80% of its filled states, over all its element's atoms, and its marks are the means around their 10% and 90% points. Its count includes its share of the bonds, so a formally empty shell has one too.", "What a shell has below the lowest energy that is counted, as in the 2s bands of N, O and F, is left out, so its count can be short.", "Energies are from the valence-band top, and states are counted down to −12 eV, or −17 for Bi 6s and Ga 4s. A shell may have gaps between its marks, so its centre is a mean and needn't be a level. Weight in a distant band can pull a mark far out, and the centre too.", "The shares of the highest filled and the lowest empty state are means over any states that are degenerate with them. Those within 0.3 eV can differ, since a flatter band nearby can outweigh that state.", "The rest of the states lies in shells that aren't named, such as most elements' outer s, or in no orbital, as between the atoms. Most metals' empty p shells aren't projected on, so their neighbours' counts and shares take in part of that weight.", "These states are calculated without spin–orbit coupling, which would split Bi 6p and Ta 5d.", "The remaining notes are on the crystal's structure and ground state.", "With spin–orbit coupling a gap in r²SCAN is usually too narrow, so it needn't be nearer the real one than the gap without."], "structure": {"cell": {"a": 7.33, "b": 7.409, "c": 10.426}, "sites": [["Bi", "4a", 0, 0, 0], ["Bi", "4c", 0.25, 0.25, 0.25], ["Ga", "4d", 0.25, 0.25, 0.75], ["Ta", "4b", 0, 0, 0.5], ["O", "4e", 0, 0.25, 0.1273], ["O", "4e", 0, 0.25, 0.428], ["O", "4e", 0, 0.25, 0.8285], ["O", "16j", 0.197, 0.047, 0.6254]], "relaxed_in": "r²SCAN", "starting_structure": "a calculated one from the Materials Project"}, "values": {"filled_shells": {"Bi 6s": {"electrons_per_atom": 1.8, "centre_eV": -8.45, "lower_mark_eV": -10.4, "upper_mark_eV": -0.9}, "Bi 6p": {"electrons_per_atom": 1.2, "centre_eV": -4.18, "lower_mark_eV": -5.8, "upper_mark_eV": -2.0}, "Ga 4s": {"electrons_per_atom": 0.5, "centre_eV": -5.67, "lower_mark_eV": -6.6, "upper_mark_eV": -3.1}, "Ga 4p": {"electrons_per_atom": 0.7, "centre_eV": -3.71, "lower_mark_eV": -5.5, "upper_mark_eV": -1.7}, "Ta 5d": {"electrons_per_atom": 2.3, "centre_eV": -4.38, "lower_mark_eV": -6.2, "upper_mark_eV": -1.8}, "O 2p": {"electrons_per_atom": 5.0, "centre_eV": -2.84, "lower_mark_eV": -5.6, "upper_mark_eV": -0.7}}, "shares_within_0.3_eV_of_the_valence_band_top_percent": {"O 2p": 85, "Bi 6s": 12, "Ta 5d": 1, "the rest": 2}, "shares_within_0.3_eV_of_the_conduction_band_bottom_percent": {"Bi 6p": 58, "Ta 5d": 28, "O 2p": 6, "Ga 4p": 1, "the rest": 8}, "shares_of_the_highest_filled_state_percent": {"O 2p": 86, "Bi 6s": 12, "the rest": 2}, "shares_of_the_lowest_empty_state_percent": {"Bi 6p": 62, "Ta 5d": 26, "O 2p": 2, "Ga 4p": 1, "the rest": 8}}, "ground_state": {"method": "r²SCAN", "program": "our DFT code", "energy_above_hull_meV_per_atom": 91, "magnetic_order": "none"}, "notes_on_the_results": {"notes": ["The remaining notes are on the crystal's structure and ground state.", "Without spin–orbit coupling, a wide gap in r²SCAN of an oxide of Bi is typically within about 10% of the measured edge of absorption."]}, "run_times": {"this_property": ["Our DFT code, r²SCAN single point with density of states (22 atoms, 5×5×5 k-mesh, 11×11×11 k-mesh for the density of states): 46 s on 16 vCPUs (AMD EPYC)."]}}